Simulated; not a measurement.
{"formula": "PrPtSb", "space_group": "P6_3mc", "property": "optical response and colour of a metal", "method": {"name": "r²SCAN", "program": "our DFT code", "known_error": "In our tests on 21 metals, its reflectance near 633 nm missed the measured one by 4 percentage points in the median, but by 19 to 28 in copper, TiN and AuAl₂, and in an earlier test by 38 in VN."}, "notes": ["The spectrum is that of independent particles, without local fields or spin–orbit coupling. The free electrons' damping isn't calculated, but taken as 0.1 eV. The transitions between bands are smeared by 0.1 eV, and their lifetimes, which would smooth peaks and dips, are left out.", "A reflectance is a flat surface's at normal incidence, and the colour is that of its mirror reflection in daylight. They and ε are means over polarisations. The film is free-standing and has that mean ε, and the sunlight is AM1.5G. The sphere is far smaller than the wavelength, and a value for a range is a mean over photon energy. The dip is the lowest clear local minimum from 390 to 750 nm, and its place is only rough.", "The 4f electrons of Pr are held in the core, so every transition from or to them is missing.", "The lowest plasmon is taken as the first energy at which ε₁ rises through zero with an ε₂ under 2, or under 5 if that zero is sharp. The strongest peak of energy loss can lie far higher. Over 8 eV ε₁ often grazes zero, so the plasmon can be many eV wide, and another zero could have counted. Its energy hasn't been tested against measurement.", "The remaining notes are on the crystal's structure and ground state.", "A real form can lie above another if it is made at high pressure or temperature. DFT can also misrank two forms, as r²SCAN puts rutile above anatase, and hcp Co above bcc.", "Pr is calculated as trivalent, with its 4f electrons held in the core, so their moment and levels are left out. Its PAW file is pslibrary's, regenerated with an added f projector that was set by agreement with VASP.", "The ground state's values with spin–orbit coupling are our DFT code's without it, plus the changes that VASP finds in r²SCAN, since our DFT code can't add it with our PAW files that hold 4f electrons in the core."], "structure": {"cell": {"a": 4.549, "c": 8.32}, "sites": [["Pr", "2a", 0, 0, 0], ["Pt", "2b", "1/3", "2/3", 0.2167], ["Sb", "2b", "1/3", "2/3", 0.7588]], "relaxed_in": "r²SCAN", "starting_structure": "a calculated one from the Materials Project"}, "values": {"unscreened_plasma_energy_of_free_electrons_eV": 2.3, "least_unscreened_plasma_energy_over_polarisations_eV": 1.64, "polarisation_of_plasmon_and_onset": "across c", "lowest_plasmon_eV": 13.62, "interband_onset_eV": null, "reflectance_percent": {"450 nm": 39, "550 nm": 47, "633 nm": 50, "650 nm": 50}, "permittivity_at_633_nm": {"ε1": 4.2, "ε2": 18}, "dip_in_reflectance": {"wavelength_nm": 410, "reflectance_percent": 38}, "interband_ε2": {"0.5 eV": 24, "0.75 eV": 6.6, "1 eV": 6.5, "1.25 eV": 43, "1.5 eV": 28, "2 eV": 18, "3 eV": 11, "5 eV": 9.2}, "colour_CIELAB": {"L*": 74, "a*": 2, "b*": 9, "C*": 9}, "sunlight_absorbed_by_an_opaque_piece_percent": 51, "daylight_through_a_10_nm_film_percent": 30, "width_of_hyperbolic_range_eV": 0.0, "absorption_of_a_small_sphere_in_water_um2_per_um3": {"400 to 700 nm": 16, "700 to 1350 nm": 3.8}, "mean_interband_ε2_from_800_to_2500_nm": 20}, "ground_state": {"method": "r²SCAN", "program": "our DFT code", "energy_above_hull_meV_per_atom": 11, "magnetic_order_without_4f_moments": "none"}, "notes_on_the_results": {"notes": ["The free electrons' plasma energy is 2.30 eV (2.6 across c and 1.6 along c). The plasmon is given for light polarised across c, where the crystal conducts best. That polarisation's ε₁ first rises through zero at 0.36 eV, but with an ε₂ of 28 that is too damped to count as a plasmon. The lowest zero that is sharp, or has little loss, is the plasmon at 13.62 eV.", "Up to 8 eV, the mean ε₂ of the transitions between bands has local peaks of 24 at 0.5 eV, 47 at 1.3 eV and 14 at 3.5 eV. For light polarised across c, the ε₂ of the transitions between bands is already over 1 at 0.3 eV, the lowest energy that is looked at, so no onset is given. A clear window, in which it stays under 1 just above the plasmon, is looked for only where the plasmon lies under 5 eV.", "At 633 nm, by axis, ε is 7.2 + 21i across c and −1.8 + 13i along c.", "Between 0.5 and 5 eV, a small sphere of it in water absorbs with its most prominent peak at 4.28 eV, where its cross-section for each volume is 47 μm² per μm³ and ε is −0.39 + 5.6i for the polarisation that absorbs most. The sphere's plasmon needs ε₁ near −3.5 and a small ε₂.", "From 4.88 eV to 6.58 eV, ε₁ is negative for one polarisation and positive for another, and that is the widest of several such stretches. But to count as hyperbolic it has to be larger in size than ε₂ in both, and no such range is 0.05 eV wide. Within that stretch it comes nearest at 5.36 eV, where ε is −1.8 + 8.6i across c and 2.2 + 5.5i along c.", "The remaining notes are on the crystal's structure and ground state.", "The crystal lies 11 meV per atom above another structure of this formula, one built by analogy with a form of GdPtSb, in space group F-43m."]}, "run_times": {"this_property": ["Our DFT code, r²SCAN single point with independent-particle optics (6 atoms, 600 k-points, 62 empty bands): 14 min on 4 vCPUs (AMD EPYC)."]}}